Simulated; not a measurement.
{"formula": "MnGaIBr4", "space_group": "P-1", "property": "electric field gradients and quadrupole couplings", "method": {"name": "r²SCAN+U+rVV10 (U = 1.7 eV on Mn)", "program": "dft", "known_error": "In our tests on 74 crystals, none a known magnet or with a U, 83 quadrupole couplings lay typically 10% from the measured ones, but small ones can be far off, and in four salts with nearly degenerate d orbitals Fe's Mössbauer splittings were mostly 1.6 to 3 times too large."}, "notes": ["The gradients are for atoms at rest. Vzz is the tensor's principal value of largest size. A coupling is the size of eQVzz/h, for the isotope's tabulated quadrupole moment Q (Stone, IAEA, INDC(NDS)-0833, 2021). A site's number counts its element's sites in the structure's order.", "Spin–orbit coupling is left out, which can move the gradients at and beside I. In our tests it moved some heavy elements' by next to nothing, and Bi's in Bi₂Se₃ by over half.", "The gradients are those of the magnetic state, whose order, uneven filling of the orbitals or slight distortion can give a site a gradient or an asymmetry that the structure's symmetry forbids. Where it makes a site's atoms differ, the largest is given. An NQR line leaves out the hyperfine field of that order, which would split it.", "The remaining notes are on the crystal's structure and ground state.", "In our tests on five chlorides and bromides, the gap in r²SCAN with a U was up to 1.5 eV too narrow.", "r²SCAN+U+rVV10 can choose the wrong magnetic order, or give one to a crystal that really has none."], "caution": "Some of these results are doubtful; see the notes after them.", "structure": {"cell": {"a": 7.045, "b": 7.196, "c": 10.104, "alpha": 77.46, "beta": 72.74, "gamma": 68.27}, "sites": [["Mn", "2i", 0.0502, 0.0473, 0.3034], ["Ga", "2i", 0.3594, 0.8493, 0.8655], ["I", "2i", 0.2424, 0.735, 0.4831], ["Br", "2i", 0.138, 0.661, 0.8829], ["Br", "2i", 0.1926, 0.1558, 0.7451], ["Br", "2i", 0.2997, 0.291, 0.2691], ["Br", "2i", 0.3738, 0.8222, 0.0984]], "relaxed_in": "r²SCAN+U+rVV10 (U = 1.7 eV on Mn)", "starting_structure": "a calculated one from the Alexandria database"}, "values": {"sites": {"Mn": {"Vzz_1e21_V_per_m2": 3.12, "asymmetry": 0.9, "isotope": "55Mn", "quadrupole_coupling_size_MHz": 24.9, "highest_NQR_line_MHz": 6.69}, "Ga": {"Vzz_1e21_V_per_m2": 2.97, "asymmetry": 0.35, "isotope": "69Ga", "quadrupole_coupling_size_MHz": 12.3, "highest_NQR_line_MHz": 6.25}, "I": {"Vzz_1e21_V_per_m2": -22.9, "asymmetry": 0.2, "isotope": "127I", "quadrupole_coupling_size_MHz": 381, "highest_NQR_line_MHz": 113}, "Br1": {"Vzz_1e21_V_per_m2": 31.2, "asymmetry": 0.67, "Vzz_axis": "towards a neighbouring Ga", "isotope": "79Br", "quadrupole_coupling_size_MHz": 233, "highest_NQR_line_MHz": 125}, "Br2": {"Vzz_1e21_V_per_m2": 36.1, "asymmetry": 0.55, "Vzz_axis": "towards a neighbouring Ga", "isotope": "79Br", "quadrupole_coupling_size_MHz": 270, "highest_NQR_line_MHz": 141}, "Br3": {"Vzz_1e21_V_per_m2": 37.6, "asymmetry": 0.47, "Vzz_axis": "towards a neighbouring Ga", "isotope": "79Br", "quadrupole_coupling_size_MHz": 281, "highest_NQR_line_MHz": 145}, "Br4": {"Vzz_1e21_V_per_m2": 39.3, "asymmetry": 0.41, "Vzz_axis": "along c (towards a neighbouring Ga)", "isotope": "79Br", "quadrupole_coupling_size_MHz": 293, "highest_NQR_line_MHz": 151}}}, "ground_state": {"method": "r²SCAN+U+rVV10", "program": "dft", "energy_above_hull_meV_per_atom": 33, "magnetic_order": "antiferromagnetic"}, "notes_on_the_results": {"notes": ["By Löwdin's projections, Br2's p orbital along the axis of Vzz holds 1.56 electrons, and the two across it 1.89 each on average; Br3's p orbital along the axis of Vzz holds 1.55 electrons, and the two across it 1.90 each on average; Br4's p orbital along the axis of Vzz holds 1.55 electrons, and the two across it 1.90 each on average. These counts move charge from anions to cations, so they compare only between sites with like neighbours, and to about 0.03 electron. In our tests such counts followed large changes of a gradient, but not always those of about 10%.", "Where the asymmetry is near 1, Vzz's sign and axis say little.", "The remaining notes are on the crystal's structure and ground state.", "The crystal's relaxation began in space group C2/m with 14 atoms in the primitive cell, and didn't keep that symmetry."]}, "run_times": {"this_property": ["r²SCAN+U+rVV10 single point with electric field gradients (28 atoms, 54 k-points, spin-polarised): 1.9 min on 16 vCPUs (Intel Xeon).", "r²SCAN+U+rVV10 single point (28 atoms, 54 k-points, spin-polarised): 3.2 min on 16 vCPUs (Intel Xeon).", "Together these used 82 vCPU-minutes."]}}